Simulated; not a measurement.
{"formula": "Ba2Mg4ZnIn3", "space_group": "P-4m2", "property": "optical response and colour of a metal", "method": {"name": "r²SCAN", "program": "dft", "known_error": "In our tests on 21 metals, its reflectance near 633 nm missed the measured one by 4 percentage points in the median, but by 19 to 28 in copper, TiN and AuAl₂, and in an earlier test by 38 in VN."}, "notes": ["The spectrum is that of independent particles, without local fields or spin–orbit coupling. The free electrons' damping isn't calculated, but taken as 0.1 eV. The transitions between bands are smeared by 0.1 eV, and their lifetimes, which would smooth peaks and dips, are left out.", "A reflectance is a flat surface's at normal incidence, and the colour is that of its mirror reflection in daylight. They and ε are means over polarisations. The film is free-standing and has that mean ε, and the sunlight is AM1.5G. The sphere is far smaller than the wavelength, and a value for a range is a mean over photon energy. The dip is the lowest clear local minimum from 390 to 750 nm, and its place is only rough.", "The lowest plasmon is taken as the first energy at which ε₁ rises through zero with an ε₂ under 2, or under 5 if that zero is sharp. The strongest peak of energy loss can lie far higher. Over 8 eV ε₁ often grazes zero, so the plasmon can be many eV wide, and another zero could have counted. Its energy hasn't been tested against measurement."], "values": {"unscreened_plasma_energy_of_free_electrons_eV": 4.12, "least_unscreened_plasma_energy_over_polarisations_eV": 3.62, "polarisation_of_plasmon_and_onset": "across c", "lowest_plasmon_eV": 10.06, "interband_onset_eV": null, "reflectance_percent": {"450 nm": 52, "550 nm": 48, "633 nm": 48, "650 nm": 48}, "permittivity_at_633_nm": {"ε1": -1.6, "ε2": 13}, "dip_in_reflectance": {"wavelength_nm": 520, "reflectance_percent": 45}, "interband_ε2": {"0.5 eV": 57, "0.75 eV": 37, "1 eV": 31, "1.25 eV": 19, "1.5 eV": 12, "2 eV": 13, "3 eV": 13, "5 eV": 3.3}, "plasmonic_quality_−ε1/ε2_at_633_nm": 0.13, "colour_CIELAB": {"L*": 75, "a*": 4, "b*": -4, "C*": 5}, "sunlight_absorbed_by_an_opaque_piece_percent": 38, "daylight_through_a_10_nm_film_percent": 35, "width_of_hyperbolic_range_eV": 0.0, "absorption_of_a_small_sphere_in_water_um2_per_um3": {"400 to 700 nm": 20, "700 to 1350 nm": 7.7}, "mean_interband_ε2_from_800_to_2500_nm": 29}, "structure": {"cell": {"a": 4.947, "c": 11.938}, "sites": [["Ba", "2g", 0, 0.5, 0.2554], ["Mg", "1a", 0, 0, 0], ["Mg", "1b", 0.5, 0.5, 0], ["Mg", "2g", 0, 0.5, 0.621], ["Zn", "1c", 0.5, 0.5, 0.5], ["In", "1d", 0, 0, 0.5], ["In", "2g", 0, 0.5, 0.8637]], "relaxed_in": "r²SCAN", "starting_structure": "a calculated one from the Alexandria database"}, "ground_state": {"method": "r²SCAN", "program": "dft", "energy_above_hull_meV_per_atom": 68, "magnetic_order": "none"}, "notes_on_the_results": {"notes": ["The free electrons' plasma energy is 4.12 eV (4.3 across c and 3.6 along c). The plasmon is given for light polarised across c, where the crystal conducts best. With the transitions between bands, the lowest plasmon lies at 10.06 eV, where that polarisation's ε₁ rises through zero and ε₂, with the free electrons' part, is 0.29.", "Up to 8 eV, the mean ε₂ of the transitions between bands has a local peak of 14 at 2.8 eV. For light polarised across c, the ε₂ of the transitions between bands is already over 1 at 0.3 eV, the lowest energy that is looked at, so no onset is given. A clear window, in which it stays under 1 just above the plasmon, is looked for only where the plasmon lies under 5 eV.", "At 633 nm, by axis, ε is −2.2 + 15i across c and −0.41 + 7.6i along c. Depending on the polarisation, it reflects 52% across c and 39% along c, a contrast of 14 points by the unrounded values.", "The absorption of a small sphere of it in water has no strong, clear peak between 0.5 and 5 eV, but rises to 159 μm² per μm³ by 5 eV. The sphere's plasmon needs ε₁ near −3.5 and a small ε₂.", "From 1.99 eV to 2.83 eV, ε₁ is negative for one polarisation and positive for another. But to count as hyperbolic it has to be larger in size than ε₂ in both, and no such range is 0.05 eV wide. Within that stretch it comes nearest at 2.33 eV, where ε is −2.0 + 12i across c and 1.6 + 10i along c."]}, "run_times": {"this_property": ["r²SCAN single point with independent-particle optics (10 atoms, 196 k-points, 98-point k-mesh for the optics, 148 bands, k·p interpolation between the k-points): 2.0 min on 4 vCPUs (AMD EPYC)."]}}